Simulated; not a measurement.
{"fragment": "CH3CH(CH3)NC(CH2)NCH(CH3)CH3", "formula": "C8H16N2", "face": "NiSi₂(111)", "about": "Part of a network of reactions for the thermal atomic layer deposition of NiSi2 on itself. The slab was cut from the crystal at rev-vdW-DF2's lattice (a = 5.437 Å), and is 10.9 Å thick, with its lowest 50% of atoms held and Si outermost. In rev-vdW-DF2 it had the lowest surface energy of 18 endings of 9 low-index faces that aren't polar, each in its smallest cell, at chemical potentials midway between those of the film's equilibria with its two neighbouring solids. In rev-vdW-DF2's tests of this slab with Cl, CO and an adatom, a finer k-mesh than the energies' moved an energy of adsorption by up to 0.02 eV (2.5%), a wider cell (where the site was the same) by 0.009 eV (1.1%), and more held layers by 0.01 eV (1.2%), where the percentages are of those energies' mean size.", "method": "Plane-wave PAW DFT. rev-vdW-DF2 made the structures and vibrations, from starts that learned potentials proposed, and r²SCAN+rVV10, optB88-vdW and RPBE are single points on those structures. optB88-vdW is close kin to rev-vdW-DF2, so their agreement shows little, and RPBE has no dispersion, so it binds large fragments too weakly. A star marks what is adsorbed. Each fragment is alone in its cell on a clean face, where a film that grows is crowded and rough. Energies are electronic, with no zero-point energy unless they say so. The slab is Ni48Si96, with its lowest 72 atoms held, in a cell of 1.54 nm² by 30 Å, with a dipole correction. Its k-mesh is 2×2 shifted for structures and 2×2 shifted for energies, which are extrapolated from a Gaussian smearing of 0.2 eV. Each energy had a search for lower electronic states. rev-vdW-DF2's also tested for a magnet, and the other methods have spin only where it found one. Free molecules and solids were relaxed in rev-vdW-DF2 too, in cells and meshes of their own, and each method has one cutoff for them and the slab. Atoms count as bonded within 1.22 times the sum of their covalent radii plus 0.1 Å, and hollows of different stacking aren't told apart. Wavenumbers are with the slab held still, so by the reduced mass the stretch of a bond to one of its atoms is too low, by up to about half where that atom is much the lighter.", "search": "The learned potential PET-MAD relaxed 112 starts, which were made by docking it at random sites. It then tried 96 changes to the lowest. Another learned potential relaxed 144 more starts. DFT relaxed 4 of the proposed structures.", "known_errors": ["Against 9 binding energies of H, O and small molecules on Ru, Rh and Ir, derived from measurements, the mean absolute error was 0.33 eV (29% of the mean size) in rev-vdW-DF2, 0.49 (43%) in r²SCAN+rVV10, 0.33 (29%) in optB88-vdW and 0.29 (25%) in RPBE. In rev-vdW-DF2, all of them were too strong. RPBE's error is mostly that of NH₃ and two alkanes, which it binds too weakly or not at all. In rev-vdW-DF2, 7 differences between them of over 0.2 eV (0.61 on average) were 25% off, and 100% had the right sign. So rev-vdW-DF2 missed our pass mark (0.2 eV and 25%, with differences under 50% off and 85% right in sign). Trends between faces are barely tested. No measured case had a halogen, a precursor or a large ligand, or was on Mo or a compound.", "A random 75 early fragments were searched again, about three times as hard and from another seed. In rev-vdW-DF2 that found a state over 0.1 eV lower (3% of a mean formation energy) in 6 of them, by at most 0.8 eV. The larger ones among them had had about 50 to 65 starts on PET-MAD, where later ones have 112."], "first_starts_that_became_something_else_on_PET-MAD": {"CH3CH(CH3)NC(CH2)NC(CH3)CH3* + H*": 1}, "formation_energy_eV": {"reaction": "8 CH4(g) + 2 NH3(g) → CH3CH(CH3)NC(CH2)NCH(CH3)CH3* + 11 H2(g)", "rev-vdW-DF2": 5.71, "r²SCAN+rVV10": 6.36, "optB88-vdW": 5.53, "RPBE": 9.05, "range": "3.52 eV, 53% of their mean size (0.83 eV without RPBE)", "signs": "agree"}, "in_rev-vdW-DF2": {"bonded": "C to 1 Si; C to 1 Ni; N to 1 Si (×2)", "bonds_to_the_slab_Å": {"C1–Si(s)": [1.91], "C4–Ni(s)": [2.11], "N5–Si(s)": [1.73], "N16–Si(s)": [1.73]}, "own_bonds_Å": {"C1–C4": 1.55, "C4–N5": 1.46, "N5–C6": 1.47, "C6–C8": 1.53, "C6–C12": 1.53, "C4–N16": 1.46, "N16–C17": 1.48, "C17–C19": 1.53, "C17–C23": 1.53}, "bader_charge_e": -2.2, "bader_charges_e": {"C1": -0.63, "C4": 0.48, "N5": -1.41, "C6": 0.36, "C8": 0.02, "C12": 0.02, "N16": -1.41, "C17": 0.36, "C19": 0.02, "C23": 0.02}, "work_function_eV": {"clean": 4.74, "with_it": 4.13}, "d_band_centre_of_the_bonded_atoms_when_clean_eV": -2.66, "largest_move_of_a_slab_atom_Å": 0.07, "poses_and_their_eV_above_it_on_the_structures_mesh": [["C to 1 Si; C to 1 Ni; N to 1 Si (×2)", 0.0], ["C to 1 Si; C to 1 Ni; N to 1 Si (×2)", 0.03], ["C to 1 Si; N to 1 Si (×2)", 0.25]], "structure_Å": "C1 0.00 0.00 1.75; H2 0.33 0.82 2.40; H3 0.23 -0.96 2.22; C4 -1.48 0.09 1.31; N5 -2.24 -1.13 1.60; C6 -2.49 -1.60 2.97; H7 -1.77 -1.07 3.62; C8 -2.24 -3.10 3.09; H9 -2.92 -3.66 2.44; H10 -1.21 -3.35 2.80; H11 -2.41 -3.43 4.12; C12 -3.92 -1.25 3.42; H13 -4.07 -1.52 4.48; H14 -4.13 -0.18 3.30; H15 -4.65 -1.81 2.82; N16 -2.14 1.36 1.60; C17 -2.28 1.94 2.95; H18 -2.22 1.11 3.66; C19 -3.65 2.60 3.08; H20 -3.80 2.99 4.10; H21 -3.73 3.46 2.39; H22 -4.47 1.91 2.83; C23 -1.19 2.97 3.29; H24 -1.25 3.82 2.60; H25 -0.18 2.55 3.21; H26 -1.33 3.34 4.31; Si(s) 0.79 0.08 0.01; Ni(s) -1.46 0.08 -0.80; Si(s) -2.56 -1.81 0.04; Si(s) -2.54 1.99 0.04"}, "run_times": ["a search for a fragment's poses with the learned potential PET-MAD (170 atoms): 1,202 s on 16 vCPUs (AMD EPYC).", "relaxations with a learned potential, and not DFT (170 atoms): 39 s on one shared H100.", "rev-vdW-DF2 relaxation of a slab, 5 runs (144 to 170 atoms): 56 to 1,398 s each on 16 vCPUs (AMD EPYC, Intel Xeon).", "rev-vdW-DF2 single point on a slab, with a search for lower electronic states, 3 runs (144 to 170 atoms): 43 to 505 s each on 16 vCPUs (AMD EPYC).", "r²SCAN+rVV10 single point on a slab, with a search for lower electronic states, 2 runs (144 to 170 atoms): 229 to 753 s each on 16 vCPUs (AMD EPYC, Intel Xeon).", "optB88-vdW single point on a slab, with a search for lower electronic states, 2 runs (144 to 170 atoms): 49 to 61 s each on 16 vCPUs (AMD EPYC).", "RPBE single point on a slab, with a search for lower electronic states, 2 runs (144 to 170 atoms): 35 to 70 s each on 16 vCPUs (AMD EPYC, Intel Xeon).", "rev-vdW-DF2 force constants of an adsorbate by finite differences in the DFT code, 5 runs (170 atoms): 933 to 2,550 s each on 16 vCPUs (AMD EPYC, Intel Xeon)."]}